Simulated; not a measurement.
{"formula": "Sr4HfP4", "space_group": "P-43n", "property": "electric field gradients and quadrupole couplings", "method": {"name": "r²SCAN+rVV10", "program": "dft", "known_error": "In our tests on 74 crystals, 83 quadrupole couplings of various elements lay typically 10% from the measured ones, and within 25% four times in five, though small ones can be far off."}, "notes": ["The gradients are for atoms at rest. Vzz is the tensor's principal value of largest size. A coupling is the size of eQVzz/h, for the isotope's tabulated quadrupole moment Q (Stone, IAEA, INDC(NDS)-0833, 2021). A site's number counts its element's sites in the structure's order.", "Spin–orbit coupling is left out, which can move the gradients at and beside Hf. In our tests it moved some heavy elements' by next to nothing, and Bi's in Bi₂Se₃ by over half.", "The remaining notes are on the crystal's structure and ground state.", "The gap in r²SCAN+rVV10 is typically 20 to 30% too narrow, by our tests."], "structure": {"cell": {"a": 12.745}, "sites": [["Sr", "8e", 0.1504, 0.1504, 0.1504], ["Sr", "24i", 0.0918, 0.3501, 0.8607], ["Hf", "2a", 0, 0, 0], ["Hf", "6c", 0.25, 0.5, 0], ["P", "8e", 0.3882, 0.3882, 0.3882], ["P", "24i", 0.1103, 0.357, 0.6181]], "relaxed_in": "r²SCAN+rVV10", "starting_structure": "a guess, made by putting other elements into another crystal's structure, and relaxing or resizing it with learned potentials"}, "values": {"sites": {"Sr1": {"Vzz_1e21_V_per_m2": 0.167, "asymmetry": 0.0, "isotope": "87Sr", "quadrupole_coupling_size_MHz": 1.23, "highest_NQR_line_MHz": 0.205}, "Sr2": {"Vzz_1e21_V_per_m2": -1.35, "asymmetry": 0.78, "isotope": "87Sr", "quadrupole_coupling_size_MHz": 9.93, "highest_NQR_line_MHz": 1.57}, "Hf1": {"Vzz_1e21_V_per_m2": 0.0}, "Hf2": {"Vzz_1e21_V_per_m2": 4.58, "asymmetry": 0.0, "Vzz_axis": "along ⟨100⟩", "isotope": "177Hf", "quadrupole_coupling_size_MHz": 373, "highest_NQR_line_MHz": 79.9}, "P1": {"Vzz_1e21_V_per_m2": -3.33, "asymmetry": 0.0}, "P2": {"Vzz_1e21_V_per_m2": -3.26, "asymmetry": 0.12}}}, "ground_state": {"method": "r²SCAN+rVV10", "program": "dft", "energy_above_hull_meV_per_atom": 0, "magnetic_order": "none"}, "run_times": {"this_property": ["r²SCAN+rVV10 single point with electric field gradients (72 atoms, 3×3×3 k-mesh): 2.0 min on 16 vCPUs (Intel Xeon)."]}}